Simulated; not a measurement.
{"formula": "V5S4", "space_group": "I4/m", "property": "orbital make-up of the electronic states", "method": {"name": "r²SCAN, with Löwdin's projections of the states", "program": "our DFT code", "known_error": "In our tests on 61 crystals, our DFT code and VASP agreed within 0.05 eV on a centre and 1 point on a share nine times in ten, but another choice of orbitals often changes a share by 10 to 60% of itself, and typically moves a centre by 0.1 eV, or by 0.3 for an early metal's d and 0.7 for a metal's p."}, "notes": ["Our DFT code projects the states on free atoms' orbitals, made orthogonal by Löwdin's method, and our own script averages over energy, so counts and shares are approximate.", "A shell's centre is the mean energy of the middle 80% of its filled states, over all its element's atoms, and its marks are the means around their 10% and 90% points. Its count includes its share of the bonds, so a formally empty shell has one too.", "Energies are from the Fermi level, and states are counted down to −17 eV. A shell may have gaps between its marks, so its centre is a mean and needn't be a level. Weight in a distant band can pull a mark far out, and the centre too.", "Densities of states are of both spins, and are converged to about 5%, except beside narrow peaks and in dips. Those at the Fermi level are averaged over about 0.1 eV, so beside a steep edge they take in its tail.", "The rest of the states lies in shells that aren't named, such as most elements' outer s, or in no orbital, as between the atoms. Most metals' empty p shells aren't projected on, so their neighbours' counts and shares take in part of that weight.", "The remaining notes are on the crystal's structure and ground state.", "r²SCAN can give a metal moments that are too large, or that the real one lacks, and can choose the wrong order."], "values": {"filled_shells": {"V 3d": {"electrons_per_atom": 4.0, "centre_eV": -2.27, "lower_mark_eV": -6.1, "upper_mark_eV": -0.5}, "S 3p": {"electrons_per_atom": 4.6, "centre_eV": -5.43, "lower_mark_eV": -7.1, "upper_mark_eV": -3.4}}, "states_at_the_fermi_level_per_eV_per_atom": 0.29, "mean_states_per_eV_per_atom_in_ranges_from_the_fermi_level": {"−1.5 to 0 eV": 0.66, "−0.3 to 0 eV": 0.35, "0 to 0.3 eV": 0.33, "0 to 1.5 eV": 0.76}, "shares_at_the_fermi_level_percent": {"V 3d": 83, "S 3p": 11, "the rest": 6}, "states_at_the_fermi_level_per_eV_per_atom_of_its_element": {"V 3d": 0.43, "S 3p": 0.069}}, "structure": {"cell": {"a": 9.061, "c": 3.248}, "sites": [["V", "2a", 0, 0, 0], ["V", "8h", 0.3017, 0.3798, 0], ["S", "8h", 0.0641, 0.2697, 0]], "relaxed_in": "r²SCAN", "starting_structure": "a measured one from the Crystallography Open Database"}, "ground_state": {"method": "r²SCAN", "program": "our DFT code", "energy_above_hull_meV_per_atom": 96, "magnetic_order": "antiferromagnetic"}, "notes_on_the_results": {"notes": ["Within 1.5 eV of the Fermi level the density of states, per eV and atom and averaged over about 0.1 eV, is highest (1.53) at +1.40 eV. Within 1.5 eV of the Fermi level it is lowest (0.29) at the Fermi level."]}, "run_times": {"this_property": ["Our DFT code, r²SCAN single point with density of states (18 atoms, 176 k-points, 1,280-point k-mesh for the density of states, spin-polarised): 83 s on 16 vCPUs (Intel Xeon)."]}}